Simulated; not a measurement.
{"formula": "Cs4RbNp3O12", "space_group": "Immm", "property": "effective masses", "method": {"name": "r²SCAN without spin–orbit coupling or phonons, as the bare bands' conductivity masses, averaged over each edge's carriers at 300 K", "program": "The DFT code and BoltzTraP2 26.3.1"}, "notes": ["The distance to the next band is the least at one k-point, among the states within 0.1 eV of the edge.", "A density-of-states mass is that of one band with both spins which would hold as many carriers.", "The moments are held in their order, which a real crystal may have lost at 300 K. Another order, even of nearly the same energy, can halve or double a heavy mass.", "Values are capped at 50 mₑ. A heavier mass is only rough, and the interpolation's noise can make it far too light.", "In reality an actinide's 5f bands are much changed by spin–orbit coupling and by correlation, which are left out, so the figures for any edge that is made of them are only a rough guide.", "Coordinates of k are in the reciprocal axes of the conventional cell.", "The remaining notes are on the crystal's structure and ground state.", "A partly filled 5f shell has several states in r²SCAN, and a calculation can end in one that is up to 0.1 eV per atom above the lowest, with another gap and another ranking of the magnetic orders. An order of the 5f electrons can distort a crystal far more here than it really does: in our tests it strained a cubic one by 3.5%.", "The ground state's moments on neptunium are the spins alone, without the orbital moments that spin–orbit coupling brings. The real moments on neptunium, and their order, may be quite different, or they may vanish.", "r²SCAN puts the filled 5f levels of neptunium too high and the empty ones too low, so the real gap may be much wider than r²SCAN's, as it was by 1.5 to 2 eV in our tests of three dioxides.", "The ground state's two gaps alone don't show whether spin–orbit coupling has inverted the bands.", "With spin–orbit coupling a gap in r²SCAN is usually too narrow, unless the bands are inverted, so it needn't be nearer the real one than the gap without.", "r²SCAN can choose the wrong magnetic order, or give one to a crystal that really has none."], "caution": "Some of these results are doubtful; see the notes after them.", "structure": {"cell": {"a": 8.99, "b": 9.031, "c": 9.118}, "sites": [["Cs", "8k", 0.25, 0.25, 0.25], ["Rb", "2a", 0, 0, 0], ["Np", "2b", 0, 0.5, 0.5], ["Np", "2c", 0.5, 0.5, 0], ["Np", "2d", 0.5, 0, 0.5], ["O", "4e", 0.2949, 0, 0], ["O", "4f", 0.2616, 0.5, 0], ["O", "4g", 0, 0.2963, 0], ["O", "4h", 0, 0.27, 0.5], ["O", "4i", 0, 0, 0.2978], ["O", "4j", 0.5, 0, 0.2803]], "relaxed_in": "r²SCAN", "starting_structure": "a calculated one from the Alexandria database"}, "values": {"electron_mass_mₑ": "over 50", "electron_density_of_states_mass_mₑ": 18, "effective_density_of_conduction_states_at_300_K_per_cm3": 2e+21, "conduction_bottom_at": "zone-boundary point k = (0, 0, 1)", "distance_to_the_next_conduction_band_of_its_spin_eV": 0.56, "distance_to_the_conduction_bottom_of_the_other_spin_eV": 0.01, "hole_mass_mₑ": "over 50", "hole_density_of_states_mass_mₑ": 14, "effective_density_of_valence_states_at_300_K_per_cm3": 1.3e+21, "valence_top_at": "Γ", "distance_to_the_next_valence_band_of_its_spin_eV": 0.63, "distance_to_the_valence_top_of_the_other_spin_eV": 0.08}, "ground_state": {"method": "r²SCAN", "program": "dft", "energy_above_hull_meV_per_atom": 19, "magnetic_order": "ferrimagnetic"}, "notes_on_the_results": {"notes": ["Spin–orbit coupling, which is left out, takes much of r²SCAN's gap, so the real masses may be far from these, and even several times lighter.", "Electrons, whose edge lies at the zone-boundary point k = (0, 0, 1): 140 mₑ in all directions. Their density-of-states mass, that of one band with both spins which would hold as many carriers as all their valleys do, is 18.3 mₑ. At the edge's own wavevector, the next band of its spin lies 0.60 eV higher. Among the states within 0.1 eV of the edge, that vertical distance falls to about 0.56 eV. The other spin's edge lies about 0.01 eV higher.", "Holes, whose edge lies at Γ: 170 mₑ in all directions. Their density-of-states mass, that of one band with both spins which would hold as many carriers as all their valleys do, is 14.1 mₑ. At the edge's own wavevector, the next band of its spin lies 0.70 eV lower. Among the states within 0.1 eV of the edge, that vertical distance falls to about 0.63 eV. The other spin's edge lies about 0.08 eV lower.", "The gap of these bands, 0.35 eV, is well under HSE06's, 2.75, so their edges may be other states than the real ones, or have other shapes.", "The remaining notes are on the crystal's structure and ground state.", "The crystal's relaxation began in space group Im-3m with 20 atoms in the primitive cell, and didn't keep that symmetry.", "Its opposed Np moments are equal, as in an antiferromagnet, and it counts as ferrimagnetic only because no symmetry relates their sites."], "on_the_method": {"known_error": "We have no test on magnets or on bands as narrow as its electrons' and holes', whose masses depend strongly on the functional, and whose real carriers often hop as small polarons."}}, "run_times": {"this_property": ["r²SCAN single point with band energies, 4 runs (20 atoms, 96 k-points, spin-polarised): from 55 s (bands at 40 k-points) to 2.9 min (bands at 320 k-points) on 16 vCPUs (Intel Xeon), summing to 7.1 min.", "BoltzTraP2, band interpolation and Boltzmann transport (20 atoms, 4 bands, 38 irreducible k-points): 3 s on 4 vCPUs (AMD EPYC).", "Together these used 1.9 vCPU-hours."]}}